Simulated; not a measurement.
{"formula": "C4H8Cl4O2Te", "space_group": "Cmcm", "property": "Bader charges", "method": {"name": "r²SCAN+rVV10, with Bader's analysis of the density", "program": "our DFT code", "known_error": "In our tests on over 100 crystals, our DFT code's and VASP's mean charges of an element differed by 0.01 e in the median, and by about 0.3 e at most, in perchlorates, where our DFT code's match a calculation with all the electrons."}, "notes": ["Sites are numbered by element in the order of the structure's list, and are given only where an element's atoms differ by 0.05 e or more.", "A Bader charge is not an oxidation state: in a salt it's usually smaller, and in an alloy it also counts how the atoms share the space.", "Our own script averages the atoms' charges, and gives any maximum of the density on a bond between two like atoms of a non-metal or metalloid to those atoms.", "The values leave out spin–orbit coupling.", "The remaining notes are on the crystal's structure and ground state.", "In a crystal of molecules, the gap in r²SCAN+rVV10 was typically 35 to 45% narrower than by G₀W₀ in our tests.", "With spin–orbit coupling a gap in r²SCAN+rVV10 is usually too narrow, so it needn't be nearer the real one than the gap without."], "values": {"mean_charges_e": {"C": 0.45, "H": 0.07, "O": -1.1, "Te": 1.94, "Cl": -0.51}, "charges_of_unlike_sites_e": {"Cl1": -0.47, "Cl2": -0.55}, "mean_basin_volumes_Å3": {"C": 7.6, "H": 6.0, "O": 12.9, "Te": 18.3, "Cl": 30.9}}, "structure": {"cell": {"a": 9.54, "b": 7.779, "c": 13.347}, "sites": [["C", "16h", 0.1234, 0.0791, 0.0326], ["H", "16h", 0.1245, 0.1954, 0.5138], ["H", "16h", 0.2132, 0.078, 0.0831], ["O", "8f", 0, 0.0803, 0.0945], ["Te", "4c", 0, 0.2866, 0.25], ["Cl", "8f", 0, 0.4944, 0.1209], ["Cl", "8g", 0.2379, 0.8004, 0.25]], "relaxed_in": "r²SCAN+rVV10", "starting_structure": "a measured one from the Crystallography Open Database"}, "ground_state": {"method": "r²SCAN+rVV10", "program": "our DFT code", "energy_above_hull_meV_per_atom": 178, "magnetic_order": "none"}, "notes_on_the_results": {"notes": ["The remaining notes are on the crystal's structure and ground state.", "Its volume ends 7% smaller than in the measured structure from which it began. The calculation leaves out thermal and zero-point expansion.", "The crystal's relaxation began in space group P2_1/m with 38 atoms in the primitive cell, and ended within 0.03 Å of the higher symmetry of space group Cmcm."]}, "run_times": {"this_property": ["Our DFT code, r²SCAN+rVV10 single point with Bader charges (38 atoms, 80 k-points): 23 s on 16 vCPUs (Intel Xeon)."]}}